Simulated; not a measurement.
{"formula": "Na4Ge2Se5", "space_group": "P-1", "property": "orbital make-up of the electronic states", "method": {"name": "r²SCAN+rVV10, with Löwdin's projections of the states", "program": "our DFT code", "known_error": "In our tests on 61 crystals, our DFT code and VASP agreed within 0.05 eV on a centre and 1 point on a share nine times in ten, but another choice of orbitals often changes a share by 10 to 60% of itself, and typically moves a centre by 0.1 eV, or by 0.3 for an early metal's d and 0.7 for a metal's p."}, "notes": ["Our DFT code projects the states on free atoms' orbitals, made orthogonal by Löwdin's method, and our own script averages over energy, so counts and shares are approximate.", "A shell's centre is the mean energy of the middle 80% of its filled states, over all its element's atoms, and its marks are the means around their 10% and 90% points. Its count includes its share of the bonds, so a formally empty shell has one too.", "Energies are from the valence-band top, and states are counted down to −17 eV. A shell may have gaps between its marks, so its centre is a mean and needn't be a level. Weight in a distant band can pull a mark far out, and the centre too.", "The shares of the highest filled and the lowest empty state are means over any states that are degenerate with them. Those within 0.3 eV can differ, since a flatter band nearby can outweigh that state.", "The rest of the states lies in shells that aren't named, such as most elements' outer s, or in no orbital, as between the atoms. Most metals' empty p shells aren't projected on, so their neighbours' counts and shares take in part of that weight.", "These states are calculated without spin–orbit coupling, which would split Se 4p.", "The remaining notes are on the crystal's structure and ground state.", "The gap in r²SCAN+rVV10 is typically 20 to 30% too narrow, by our tests."], "values": {"filled_shells": {"Ge 4s": {"electrons_per_atom": 1.3, "centre_eV": -8.89, "lower_mark_eV": -13.3, "upper_mark_eV": -4.9}, "Ge 4p": {"electrons_per_atom": 2.4, "centre_eV": null, "lower_mark_eV": null, "upper_mark_eV": -1.5}, "Se 4p": {"electrons_per_atom": 4.8, "centre_eV": -1.55, "lower_mark_eV": -4.1, "upper_mark_eV": -0.3}}, "shares_within_0.3_eV_of_the_valence_band_top_percent": {"Se 4p": 92, "Ge 4p": 4, "Ge 4s": 1, "the rest": 3}, "shares_within_0.3_eV_of_the_conduction_band_bottom_percent": {"Se 4p": 50, "Ge 4s": 31, "Ge 4p": 3, "the rest": 16}, "shares_of_the_highest_filled_state_percent": {"Se 4p": 84, "Ge 4p": 9, "Ge 4s": 4, "the rest": 3}, "shares_of_the_lowest_empty_state_percent": {"Se 4p": 44, "Ge 4s": 29, "Ge 4p": 1, "the rest": 25}}, "structure": {"cell": {"a": 7.017, "b": 8.034, "c": 10.609, "alpha": 73.48, "beta": 70.9, "gamma": 81.74}, "sites": [["Na", "1a", 0, 0, 0], ["Na", "1h", 0.5, 0.5, 0.5], ["Na", "2i", 0.0858, 0.4803, 0.3148], ["Na", "2i", 0.2045, 0.9998, 0.5923], ["Na", "2i", 0.2728, 0.493, 0.8967], ["Ge", "2i", 0.382, 0.1577, 0.1671], ["Ge", "2i", 0.4258, 0.8428, 0.2299], ["Se", "2i", 0.057, 0.245, 0.1539], ["Se", "2i", 0.1623, 0.7485, 0.43], ["Se", "2i", 0.2558, 0.2463, 0.7451], ["Se", "2i", 0.3555, 0.742, 0.0521], ["Se", "2i", 0.4609, 0.2541, 0.33]], "relaxed_in": "r²SCAN+rVV10", "starting_structure": "a calculated one from the Materials Project"}, "ground_state": {"method": "r²SCAN+rVV10", "program": "our DFT code", "energy_above_hull_meV_per_atom": 0, "magnetic_order": "none"}, "notes_on_the_results": {"notes": ["Part of Ge 4p lies far down, among the s bands, which pull its lower mark down to −12.1 eV, and can pull its centre too, which comes out at −4.61 eV, so neither is given as a value."]}, "run_times": {"this_property": ["Our DFT code, r²SCAN+rVV10 single point with density of states (22 atoms, 48 k-points, 432-point k-mesh for the density of states): 1.7 min on 16 vCPUs (AMD EPYC)."]}}